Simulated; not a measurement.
{"fragment": "CH2NCH2", "formula": "C2H4N", "face": "Pt(111)", "about": "Part of a network of reactions for the thermal atomic layer deposition of Pt on itself. The slab was cut from the crystal at rev-vdW-DF2's lattice (a = 3.954 Å), and is 6.8 Å thick, with its lowest 50% of atoms held. In rev-vdW-DF2's tests of this slab with Cl, CO and an adatom, a finer k-mesh than the energies' moved an energy of adsorption by up to 0.02 eV (1.5%), a wider cell (where the site was the same) by 0.03 eV (1.7%), and more held layers by 0.04 eV (2.7%), where the percentages are of those energies' mean size.", "method": "Plane-wave PAW DFT. rev-vdW-DF2 made the structures and vibrations, from starts that learned potentials proposed, and r²SCAN+rVV10, optB88-vdW and RPBE are single points on those structures. optB88-vdW is close kin to rev-vdW-DF2, so their agreement shows little, and RPBE has no dispersion, so it binds large fragments too weakly. A star marks what is adsorbed. Each fragment is alone in its cell on a clean face, where a film that grows is crowded and rough. Energies are electronic, with no zero-point energy unless they say so. The slab is Pt76, with its lowest 38 atoms held, in a cell of 1.29 nm² by 25 Å, with a dipole correction. Its k-mesh is 2×2 shifted for structures and 3×3 shifted for energies, which are extrapolated from a Gaussian smearing of 0.2 eV. Each energy had a search for lower electronic states. rev-vdW-DF2's also tested for a magnet, and the other methods have spin only where it found one. Free molecules and solids were relaxed in rev-vdW-DF2 too, in cells and meshes of their own, and each method has one cutoff for them and the slab. Atoms count as bonded within 1.22 times the sum of their covalent radii plus 0.1 Å, and hollows of different stacking aren't told apart. Wavenumbers are with the slab held still, so by the reduced mass the stretch of a bond to one of its atoms is too low, by up to about half where that atom is much the lighter.", "search": "The learned potential PET-MAD relaxed 112 starts, which were made by docking it at random sites. It then tried 64 changes to the lowest. Another learned potential relaxed 144 more starts. DFT relaxed 5 of the proposed structures.", "known_errors": ["Against 9 binding energies of H, O and small molecules on Ru, Rh and Ir, derived from measurements, the mean absolute error was 0.33 eV (29% of the mean size) in rev-vdW-DF2, 0.49 (43%) in r²SCAN+rVV10, 0.33 (29%) in optB88-vdW and 0.29 (25%) in RPBE. In rev-vdW-DF2, all of them were too strong. RPBE's error is mostly that of NH₃ and two alkanes, which it binds too weakly or not at all. In rev-vdW-DF2, 7 differences between them of over 0.2 eV (0.61 on average) were 25% off, and 100% had the right sign. So rev-vdW-DF2 missed our pass mark (0.2 eV and 25%, with differences under 50% off and 85% right in sign). Trends between faces are barely tested. No measured case had a halogen, a precursor or a large ligand, or was on Mo or a compound.", "A random 75 early fragments were searched again, about three times as hard and from another seed. In rev-vdW-DF2 that found a state over 0.1 eV lower (3% of a mean formation energy) in 6 of them, by at most 0.8 eV. The larger ones among them had had about 50 to 65 starts on PET-MAD, where later ones have 112."], "first_starts_that_became_something_else_on_PET-MAD": {"cyclo[CH2CH2N]*": 2, "CH2NCH* + H*": 1}, "formation_energy_eV": {"reaction": "2 CH4(g) + NH3(g) → CH2NCH2* + 3.5 H2(g)", "rev-vdW-DF2": 1.96, "r²SCAN+rVV10": 2.06, "optB88-vdW": 1.97, "RPBE": 3.28, "range": "1.32 eV, 57% of their mean size (0.10 eV without RPBE)", "signs": "agree"}, "in_rev-vdW-DF2": {"bonded": "C to 1 Pt (×2); N to 1 Pt", "bonds_to_the_slab_Å": {"C1–Pt(s)": [2.12], "N4–Pt(s)": [2.1], "C5–Pt(s)": [2.12]}, "own_bonds_Å": {"C1–H2": 1.1, "C1–H3": 1.1, "C1–N4": 1.4, "N4–C5": 1.4, "C5–H6": 1.1, "C5–H7": 1.1}, "bader_charge_e": -0.05, "bader_charges_e": {"C1": 0.32, "H2": 0.05, "H3": 0.06, "N4": -0.92, "C5": 0.32, "H6": 0.05, "H7": 0.06}, "work_function_eV": {"clean": 5.95, "with_it": 5.37}, "d_band_centre_of_the_bonded_atoms_when_clean_eV": -2.18, "largest_move_of_a_slab_atom_Å": 0.17, "wavenumbers_cm-1": "138 182 224 354 419 444 553 730 776 932 933 1054 1066 1190 1233 1407 1441 2941 2947 3034 3037", "poses_and_their_eV_above_it_on_the_structures_mesh": [["C to 1 Pt (×2); N to 1 Pt", 0.0], ["C to 1 Pt; N to 1 Pt", 0.11], ["N to 1 Pt; C to 1 Pt", 0.12], ["C to 1 Pt (×2); N to 2 Pt", 0.4]], "structure_Å": "C1 0.00 0.00 2.09; H2 -0.89 -0.21 2.71; H3 0.51 0.93 2.35; N4 0.87 -1.09 1.96; C5 0.27 -2.35 2.09; H6 -0.65 -2.34 2.70; H7 0.98 -3.14 2.36; Pt(s) -0.66 0.22 0.09; Pt(s) 1.97 -0.97 0.16; Pt(s) -0.31 -2.72 0.09"}, "run_times": ["a search for a fragment's poses with the learned potential PET-MAD (83 atoms): 539 s on 16 vCPUs (Intel Xeon).", "relaxations with a learned potential, and not DFT (83 atoms): 14 s on one shared H100.", "rev-vdW-DF2 relaxation of a slab, 6 runs (76 to 83 atoms): 85 to 393 s each on 16 vCPUs (AMD EPYC, Intel Xeon).", "rev-vdW-DF2 single point on a slab, with a search for lower electronic states, 3 runs (76 to 83 atoms): 26 to 542 s each on 16 vCPUs (AMD EPYC).", "r²SCAN+rVV10 single point on a slab, with a search for lower electronic states, 2 runs (76 to 83 atoms): 201 to 801 s each on 16 vCPUs (AMD EPYC, Intel Xeon).", "optB88-vdW single point on a slab, with a search for lower electronic states, 2 runs (76 to 83 atoms): 88 to 106 s each on 16 vCPUs (AMD EPYC).", "RPBE single point on a slab, with a search for lower electronic states, 2 runs (76 to 83 atoms): 88 to 120 s each on 16 vCPUs (Intel Xeon).", "rev-vdW-DF2 force constants of an adsorbate by finite differences in the DFT code, 2 runs (83 atoms): 566 to 1,749 s each on 16 vCPUs (Intel Xeon)."]}